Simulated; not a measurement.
{"formula": "ScTi2GaC", "space_group": "P4/mmm", "property": "optical response and colour of a metal", "method": {"name": "r²SCAN", "program": "dft", "known_error": "In our tests on 21 metals, its reflectance near 633 nm missed the measured one by 4 percentage points in the median, but by 19 to 28 in copper, TiN and AuAl₂, and in an earlier test by 38 in VN."}, "notes": ["The spectrum is that of independent particles, without local fields or spin–orbit coupling. The free electrons' damping isn't calculated, but taken as 0.1 eV. The transitions between bands are smeared by 0.1 eV, and their lifetimes, which would smooth peaks and dips, are left out.", "A reflectance is a flat surface's at normal incidence, and the colour is that of its mirror reflection in daylight. They and ε are means over polarisations. The film is free-standing and has that mean ε, and the sunlight is AM1.5G. The sphere is far smaller than the wavelength, and a value for a range is a mean over photon energy.", "The lowest plasmon is taken as the first energy at which ε₁ rises through zero with an ε₂ under 2, or under 5 if that zero is sharp. The strongest peak of energy loss can lie far higher. Over 8 eV ε₁ often grazes zero, so the plasmon can be many eV wide, and another zero could have counted. Its energy hasn't been tested against measurement."], "structure": {"cell": {"a": 4.181, "c": 4.386}, "sites": [["Sc", "1a", 0, 0, 0], ["Ti", "2e", 0, 0.5, 0.5], ["Ga", "1c", 0.5, 0.5, 0], ["C", "1b", 0, 0, 0.5]], "relaxed_in": "r²SCAN", "starting_structure": "a calculated one from the Alexandria database"}, "values": {"unscreened_plasma_energy_of_free_electrons_eV": 3.4, "least_unscreened_plasma_energy_over_polarisations_eV": 3.31, "polarisation_of_plasmon_and_onset": "none, as they are those of the mean ε", "lowest_plasmon_eV": 15.44, "interband_onset_eV": null, "reflectance_percent": {"450 nm": 57, "550 nm": 50, "633 nm": 49, "650 nm": 49}, "permittivity_at_633_nm": {"ε1": 17, "ε2": 21}, "interband_ε2": {"0.5 eV": 4.5, "0.75 eV": 8.0, "1 eV": 10, "1.25 eV": 12, "1.5 eV": 13, "2 eV": 22, "3 eV": 18, "5 eV": 11}, "colour_CIELAB": {"L*": 76, "a*": 0, "b*": -5, "C*": 5}, "sunlight_absorbed_by_an_opaque_piece_percent": 52, "daylight_through_a_10_nm_film_percent": 19, "width_of_hyperbolic_range_eV": 0.0, "absorption_of_a_small_sphere_in_water_um2_per_um3": {"400 to 700 nm": 9.9, "700 to 1350 nm": 3.5}, "mean_interband_ε2_from_800_to_2500_nm": 9.9}, "ground_state": {"method": "r²SCAN", "program": "dft", "energy_above_hull_meV_per_atom": 72, "magnetic_order": "none"}, "notes_on_the_results": {"notes": ["The free electrons' plasma energy is 3.40 eV (3.3 across c and 3.6 along c). The mean ε₁ first rises through zero at 0.66 eV, but with an ε₂ of 11 that is too damped to count as a plasmon. The lowest zero that is sharp, or has little loss, is the plasmon at 15.44 eV.", "Up to 8 eV, the mean ε₂ of the transitions between bands has a local peak of 28 at 2.6 eV. It is already over 1 at 0.3 eV, the lowest energy that is looked at, so no onset is given. A clear window, in which it stays under 1 just above the plasmon, is looked for only where the plasmon lies under 5 eV.", "At 633 nm, depending on the polarisation, it reflects 46% across c and 55% along c, a contrast of 9 points.", "Between 0.5 and 5 eV, a small sphere of it in water absorbs with its most prominent peak at 0.66 eV, where its cross-section for each volume is 5.6 μm² per μm³ and ε is −4.8 + 9.9i for the polarisation that absorbs most. By 5 eV that cross-section has risen further, to 46. The sphere's plasmon needs ε₁ near −3.5 and a small ε₂.", "From 4.16 eV to 5.19 eV, ε₁ is negative for one polarisation and positive for another, and that is the widest of several such stretches. But to count as hyperbolic it has to be larger in size than ε₂ in both, and no such range is 0.05 eV wide. Within that stretch it comes nearest at 4.56 eV, where ε is 2.1 + 10i across c and −1.9 + 9.2i along c."]}, "run_times": {"this_property": ["r²SCAN single point with independent-particle optics (5 atoms, 768 k-points, 384-point k-mesh for the optics, 66 bands, k·p interpolation between the k-points): 23 s on 4 vCPUs (AMD EPYC)."]}}